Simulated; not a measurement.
{"formula": "CsMgSbS3", "space_group": "P2_1/m", "property": "Mössbauer parameters", "of": {"nucleus": "121Sb"}, "method": {"name": "r²SCAN+rVV10", "program": "dft", "known_error": "In our tests its isomer shifts missed 16 measured ones by 0.5 mm/s on average, and its quadrupole couplings missed 83 measured ones of various elements, three of them Sb's, by 10% in the median."}, "notes": ["The parameters are for atoms at rest. Velocities are for the γ ray of 37.13 keV. The coupling is eQVzz, for the ground level's tabulated quadrupole moment Q of −543 mb (Stone, IAEA, INDC(NDS)-0833, 2021).", "The isomer shift is against InSb, from the density at the nucleus by a straight line that is fitted to the measured shifts of 16 sites. In our tests that line put InSb itself at +0.47 mm/s, and not at zero. How well it ranks similar crystals hasn't been tested.", "Spin–orbit coupling is left out, which can move the gradients at and beside Sb. In our tests it moved some heavy elements' by next to nothing, and Bi's in Bi₂Se₃ by over half.", "The remaining notes are on the crystal's structure and ground state.", "The gap in r²SCAN+rVV10 is typically 20 to 30% too narrow, by our tests."], "structure": {"cell": {"a": 9.494, "b": 4.069, "c": 10.014, "beta": 106.19}, "sites": [["Cs", "2e", 0.1803, 0.25, 0.2189], ["Sb", "2e", 0.6494, 0.25, 0.1338], ["Mg", "2e", 0.0984, 0.25, 0.6024], ["S", "2e", 0.1574, 0.25, 0.8584], ["S", "2e", 0.5671, 0.25, 0.8802], ["S", "2e", 0.829, 0.25, 0.4934]], "relaxed_in": "r²SCAN+rVV10", "starting_structure": "a guess, made by putting other elements into a known structure and scaling its cell"}, "values": {"sites": {"Sb": {"isomer_shift_mm_per_s": -6.96, "quadrupole_coupling_mm_per_s": 9.55, "Vzz_1e21_V_per_m2": -21.8, "asymmetry": 0.05, "Vzz_axis": "towards a neighbouring S"}}}, "ground_state": {"method": "r²SCAN+rVV10", "program": "dft", "energy_above_hull_meV_per_atom": 83, "magnetic_order": "none"}, "notes_on_the_results": {"notes": ["By Löwdin's projections, Sb's valence shell holds 1.89 s and 2.33 p electrons, of which the p orbital along the axis of Vzz holds 0.85 electrons, and the two across it 0.74 each on average. These counts move charge from anions to cations, so they compare only between sites with like neighbours, and to about 0.03 electron. In our tests an imbalance of under 0.2 electron followed the gradient poorly. In a few test crystals an s electron was worth about −19 mm/s of shift, and a p electron +1."]}, "run_times": {"this_property": ["r²SCAN+rVV10 single point with electric field gradients (12 atoms, 100 k-points): 12 s on 16 vCPUs (Intel Xeon).", "r²SCAN+rVV10 single point (12 atoms, 100 k-points): 13 s on 16 vCPUs (Intel Xeon).", "Together these used 6.7 vCPU-minutes."]}}